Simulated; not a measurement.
{"formula": "Tl2AgPSe4", "space_group": "I-4", "property": "electric field gradients and quadrupole couplings", "method": {"name": "r²SCAN+rVV10", "program": "dft", "known_error": "In our tests on 74 crystals, 83 quadrupole couplings of various elements lay typically 10% from the measured ones, and within 25% four times in five, though small ones can be far off."}, "notes": ["The gradients are for atoms at rest. Vzz is the tensor's principal value of largest size. A site's number counts its element's sites in the structure's order.", "Spin–orbit coupling is left out, which can move the gradients at and beside Tl. In our tests it moved some heavy elements' by next to nothing, and Bi's in Bi₂Se₃ by over half.", "We haven't compared a gradient at Tl1 and Tl2 with measurement, so the known error doesn't cover it.", "The remaining notes are on the crystal's structure and ground state.", "r²SCAN+rVV10 puts Cu's and Ag's filled d levels too high, so such a compound's gap is typically 0.6 to 1.1 eV too narrow, and can close."], "values": {"sites": {"Tl1": {"Vzz_1e21_V_per_m2": 18.5, "asymmetry": 0.0}, "Tl2": {"Vzz_1e21_V_per_m2": -12.4, "asymmetry": 0.0}, "Ag": {"Vzz_1e21_V_per_m2": 9.16, "asymmetry": 0.0, "Vzz_axis": "along c"}, "P": {"Vzz_1e21_V_per_m2": 0.196, "asymmetry": 0.0}, "Se": {"Vzz_1e21_V_per_m2": 42.9, "asymmetry": 0.17}}}, "structure": {"cell": {"a": 7.602, "c": 7.704}, "sites": [["Tl", "2a", 0, 0, 0], ["Tl", "2c", 0, 0.5, 0.25], ["Ag", "2b", 0, 0, 0.5], ["P", "2d", 0, 0.5, 0.75], ["Se", "8g", 0.1463, 0.2973, 0.5989]], "relaxed_in": "r²SCAN+rVV10", "starting_structure": "a calculated one from the Alexandria database"}, "ground_state": {"method": "r²SCAN+rVV10", "program": "dft", "energy_above_hull_meV_per_atom": 44, "magnetic_order": "none"}, "notes_on_the_results": {"notes": ["By Löwdin's projections, Ag's d orbitals hold 9.86 electrons, and dxy + dx²−y² − (dxz + dyz)/2 − dz² is −0.04, with z along the axis of Vzz. These counts move charge from anions to cations, so they compare only between sites with like neighbours, and to about 0.03 electron. A positive imbalance makes Vzz more positive, but uneven p orbitals, which aren't counted, often outweigh it."]}, "run_times": {"this_property": ["r²SCAN+rVV10 single point with electric field gradients (8 atoms, 192 k-points): 34 s on 4 vCPUs (Intel Xeon).", "r²SCAN+rVV10 single point (8 atoms, 192 k-points): 33 s on 4 vCPUs (Intel Xeon).", "Together these used 4.5 vCPU-minutes."]}}